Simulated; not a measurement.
{"formula": "Ni5O8", "space_group": "C2/m", "property": "lattice thermal conductivity", "of": {"temperature_K": 600}, "method": {"name": "the phonons' Boltzmann equation with three-phonon, four-phonon and isotope scattering but none by spins, and wave-like tunnelling between branches, on forces from r²SCAN+U", "program": "The DFT code, phono3py 4.13 and FourPhonon 1.3, with our own scripts for the force constants", "known_error": "In our test of r²SCAN near 300 K on 44 crystals that are bonded in three dimensions, it lay typically 13% above single crystals' measured values and 50% above polycrystals', and one in ten was off by a factor of 2. None of those was a metal or a magnet, or held hydrogen."}, "notes": ["Those differ slightly, which adds to the error of any difference between the runs, and can by itself fail a check.", "The conductivity is a mean over directions, for the perfect lattice as it is at 0 K, whether or not that survives to this temperature.", "The force constants were fitted to the forces in 102 randomly displaced supercells, with Born charges found by perturbation theory with PBEsol+U, on the crystal as relaxed in that, with a U of 6.2 eV on Ni.", "The forces are those of the antiferromagnetic state that was calculated, at 0 K. Heat that the spins carry is left out, and so is their scattering of phonons. That scattering would lower the lattice's part, above all where the spins are disordered. In our test at 300 K, MnF₂, MnO and MnTe, and NiO and Fe₂O₃ with a U, came out at 0.7 to 1.4 times their measured conductivities, but Cr₂O₃ at 3.4 times.", "The strongest bonds set the cubic forces' share, which says little of a loosely held atom.", "The carriers' medians are weighted by the heat that each mode carries, and that of the free path needn't be the product of the other two. These medians follow whichever modes still carry the heat, so more scattering can raise them.", "The carriers' speed along a direction is only its part that way, and the figures that name no direction are of the mean.", "Branches are counted from the lowest at each wavevector.", "The phonons' mesh has 630 wavevectors, and a listed mode's share of the heat is that of all its equivalent wavevectors together. The modes nearest Γ also stand for the longer waves that the mesh misses, so their shares, and those of the lowest frequencies, depend on the mesh.", "Tunnelling between branches is in the conductivity, and is left out of the shares of the heat and of the medians.", "The grains' walls are taken to scatter every phonon. The values by axis within one grain have the bulk crystal's tunnelling.", "An element's sites are numbered in the order in which the structure lists them.", "The heat capacity and the diffusivity too are the vibrations' alone.", "Wavevectors q are in the reciprocal axes of the conventional cell.", "The remaining notes are on the crystal's structure and ground state.", "In our tests on oxides of divalent Mn or Ni, the gap in r²SCAN with a U was mostly too narrow, by up to 1.8 eV.", "r²SCAN+U can choose the wrong magnetic order, or give one to a crystal that really has none."], "structure": {"cell": {"a": 9.289, "b": 5.593, "c": 4.775, "beta": 97.27}, "sites": [["Ni", "2a", 0, 0, 0], ["Ni", "4h", 0, 0.252, 0.5], ["Ni", "4i", 0.2908, 0, 0.9365], ["O", "4i", 0.1033, 0, 0.3541], ["O", "4i", 0.3897, 0, 0.6068], ["O", "8j", 0.1165, 0.2285, 0.8512]], "relaxed_in": "r²SCAN+U (U = 2.4 eV on Ni)", "starting_structure": "a guess, made by putting other elements into another crystal's structure, and relaxing or resizing it with learned potentials"}, "values": {"conductivity_W_per_m_K": 16, "conductivity_by_axis_W_per_m_K": {"a": 9.0, "b": 20, "c": 19}, "principal_conductivities_W_per_m_K": [9.0, 19, 20], "isotopically_pure_conductivity_W_per_m_K": 16, "conductivity_in_100_nm_grains_W_per_m_K": 10, "conductivity_by_axis_within_one_100_nm_grain_W_per_m_K": {"a": 5.2, "b": 13, "c": 12}, "frequency_below_which_heat_is_carried_in_100_nm_grains_cm-1": {"50%": 117, "90%": 279}, "percent_of_heat_by_the_lowest_three_branches_in_100_nm_grains": 75, "lattice_thermal_diffusivity_mm2_per_s": 4.1, "isochoric_heat_capacity_MJ_per_m3_K": 3.96, "heat_carriers": {"median_free_path_nm": 50, "median_speed_km_per_s": 3.9, "median_lifetime_ps": 11, "percent_of_heat_capacity_that_carries_half_the_heat": 0.94}, "heat_carriers_along_the_best_direction": {"median_speed_km_per_s": 3.3, "median_lifetime_ps": 9.6, "percent_of_heat_capacity_that_carries_half_the_heat": 0.64}, "heat_carriers_along_the_worst_direction": {"median_speed_km_per_s": 2.5, "median_lifetime_ps": 15, "percent_of_heat_capacity_that_carries_half_the_heat": 0.31}, "frequency_below_which_heat_is_carried_cm-1": {"50%": 91, "90%": 225}, "percent_of_heat_by_frequency_cm-1": {"0 to 50": 16, "50 to 100": 39, "100 to 150": 25, "150 to 200": 8, "200 to 250": 4, "250 to 300": 3, "300 to 350": 2, "over 350": 3}, "percent_of_heat_by_branch": {"1": 30, "2": 27, "3": 27, "4": 2, "5": 1, "6": 2, "7 to 39": 11}, "modes_that_carry_the_most_heat": [{"branch": 3, "at": "q = (0, 1/7, 0)", "equivalent_wavevectors": 2, "frequency_cm-1": 69, "speed_km_per_s": 7.9, "lifetime_ps": 35, "percent_of_heat": 3.1}, {"branch": 3, "at": "q = (0, 0, 1/9)", "equivalent_wavevectors": 2, "frequency_cm-1": 60, "speed_km_per_s": 7.5, "lifetime_ps": 33, "percent_of_heat": 2.3}, {"branch": 3, "at": "q = (1/5, 1/7, −1/9)", "equivalent_wavevectors": 4, "frequency_cm-1": 92, "speed_km_per_s": 7.2, "lifetime_ps": 20, "percent_of_heat": 2.1}, {"branch": 3, "at": "q = (0, 1/7, 1/9)", "equivalent_wavevectors": 4, "frequency_cm-1": 90, "speed_km_per_s": 7.6, "lifetime_ps": 16, "percent_of_heat": 2.1}, {"branch": 1, "at": "q = (1/5, 1/7, 0)", "equivalent_wavevectors": 4, "frequency_cm-1": 40, "speed_km_per_s": 3.8, "lifetime_ps": 56, "percent_of_heat": 1.8}, {"branch": 3, "at": "q = (1/5, 0, −1/9)", "equivalent_wavevectors": 2, "frequency_cm-1": 61, "speed_km_per_s": 6.7, "lifetime_ps": 30, "percent_of_heat": 1.5}, {"branch": 2, "at": "q = (0, 1/7, 1/9)", "equivalent_wavevectors": 4, "frequency_cm-1": 51, "speed_km_per_s": 4.4, "lifetime_ps": 34, "percent_of_heat": 1.5}, {"branch": 2, "at": "q = (0, 0, 1/9)", "equivalent_wavevectors": 2, "frequency_cm-1": 35, "speed_km_per_s": 4.5, "lifetime_ps": 56, "percent_of_heat": 1.4}], "heat_capacity_weighted_anharmonic_linewidth_percent_of_frequency": 1.3, "cubic_forces_at_classical_thermal_displacements_percent_of_harmonic": 19, "four_phonon_percent_of_heat_carrying_phonons_scattering": 5, "tunnelling_percent_of_conductivity": 3}, "ground_state": {"method": "r²SCAN+U", "program": "dft", "energy_above_hull_meV_per_atom": 83, "magnetic_order": "antiferromagnetic"}, "notes_on_the_results": {"notes": ["The direction of the lowest principal value lies 4° from a.", "The conductivity would be 6% higher without four-phonon scattering, and 1% lower in the relaxation-time approximation.", "Our own correction for the longest sound waves, which phono3py's mesh samples poorly, gives 13% of the conductivity.", "Tunnelling isn't calculated again for the mean values without four-phonon scattering, with one isotope of each element and in grains, but is held at 0.42 W/(m K).", "By the fitted force constants, the lowest optical mode at Γ is 188 cm⁻¹, moving the atoms mostly along c, with 89% of its kinetic energy on Ni (89% on Ni3) and 11% on O; and the lowest mode of the waves that double the cell, at the zone-boundary point q = (1, 0, 0), is 58 cm⁻¹, moving the atoms mostly along c, with 70% of its kinetic energy on Ni (32% on Ni2 and 24% on Ni3) and 30% on O (11% on O3 and 11% on O1).", "A separate calculation of its harmonic spectrum, by frozen waves, found no imaginary mode at its own wavevectors."]}, "run_times": {"this_property": ["Drawing of randomly displaced supercells: 3 s on 4 vCPUs (AMD EPYC).", "r²SCAN+U single point, 111 runs (spin-polarised): from 22 s (39 atoms, 18 k-points) to 2.3 min (65 atoms, 36 k-points) on 16 vCPUs (AMD EPYC), summing to 91 min.", "r²SCAN+U single point (39 atoms, 16 k-points, spin-polarised): 3.8 min on 16 vCPUs (AMD EPYC).", "PBEsol+U single point (13 atoms, 80 k-points, spin-polarised): 13 s on 4 vCPUs (AMD EPYC).", "PBEsol+U single point (13 atoms, 336 k-points, spin-polarised): 16 s on 16 vCPUs (AMD EPYC).", "PBEsol+U relaxation (13 atoms, 80 k-points, spin-polarised, 7 steps): 14 s on 16 vCPUs (AMD EPYC).", "PBEsol+U single point with band energies, 3 runs (13 atoms, 336 k-points, spin-polarised): from 17 s (bands at 51 k-points) to 23 s (bands at 144 k-points) on 16 vCPUs (AMD EPYC), summing to 58 s.", "PBEsol+U DFPT permittivity and Born charges with their ground state (13 atoms, 216 k-points, 1,024-point k-mesh for the field's response in a reduced basis, spin-polarised): 9.3 min on 16 vCPUs (AMD EPYC).", "phono3py and FourPhonon, phonon Boltzmann transport with three-phonon scattering and randomly sampled four-phonon processes, after a fit of force constants to given forces (13 atoms, 630 three-phonon q-points): 6.0 min on 16 vCPUs (Intel Xeon).", "Together these used 30 vCPU-hours."]}}